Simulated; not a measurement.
{"formula": "LuPO4", "space_group": "I4_1/amd", "property": "the elastic constants, and the bulk, shear and Young's moduli", "method": {"name": "small strains, starting from the crystal as relaxed in RPBE", "program": "our DFT code", "run_in": "RPBE", "as_run": ["Our DFT code strained the relaxed crystal, in RPBE."], "by_quantity": ["bulk modulus: RPBE, Hill's mean"], "in_general": "The cell is strained slightly along each independent direction, its atoms are relaxed, and the elastic constants are read from the stresses, in the ground state's own method and magnetic order. The moduli are Hill's means for a dense polycrystal at 0 K. They say how a perfect crystal gives at first, and nothing of when it yields or breaks. Our DFT code, VASP or ABINIT gives the forces and stresses, and our own scripts fit the constants to them. Outside our DFT code they also relax the atoms, and they correct VASP's stress for its cutoff."}, "notes": ["Our DFT code strained the relaxed crystal, in RPBE."], "values": {"bulk_modulus_in_GPa": 123, "shear_modulus_in_GPa": 61, "Young's_modulus_in_GPa": 158}, "structure": {"origin_choice": 2, "cell": {"a": 6.976, "c": 6.029}, "sites": [["Lu", "4a", 0, 0.75, 0.125], ["P", "4b", 0, 0.25, 0.375], ["O", "16h", 0, 0.0757, 0.2119]], "relaxed_in": "RPBE", "starting_structure": "a measured one from the Crystallography Open Database"}, "notes_on_the_results": {"notes": ["Elastic constants in GPa (atoms relaxed under strains of about 1%, x along a and y in the plane of a and b): C₁₁ = 214, C₁₂ = 24.1, C₁₃ = 88.7, C₃₃ = 342, C₄₄ = 70.0, C₆₆ = 22.6.", "A polycrystal, by Hill's mean: bulk modulus 123 GPa, shear modulus 61.4 GPa, Young's modulus 158 GPa, Poisson's ratio 0.29."]}, "run_times": {"this_calculation": ["Our DFT code, RPBE relaxation in a fixed cell for the elastic constants, 4 runs (12 atoms, 5×5×5 k-mesh): from 11 s (4 steps) to 25 s (6 steps) on 4 vCPUs, summing to 74 s."]}}